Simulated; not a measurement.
{"formula": "Sr2InBiN", "space_group": "P4/mmm", "property": "orbital make-up of the electronic states", "method": {"name": "r²SCAN+rVV10, with Löwdin's projections of the states", "program": "our DFT code", "known_error": "In our tests on 61 crystals, our DFT code and VASP agreed within 0.05 eV on a centre and 1 point on a share nine times in ten, but another choice of orbitals often changes a share by 10 to 60% of itself, and typically moves a centre by 0.1 eV, or by 0.3 for an early metal's d and 0.7 for a metal's p."}, "notes": ["Our DFT code projects the states on free atoms' orbitals, made orthogonal by Löwdin's method, and our own script averages over energy, so counts and shares are approximate.", "A shell's centre is the mean energy of the middle 80% of its filled states, over all its element's atoms, and its marks are the means around their 10% and 90% points. Its count includes its share of the bonds, so a formally empty shell has one too.", "What a shell has below the lowest energy that is counted, as in the 2s bands of N, O and F, is left out, so its count can be short.", "Energies are from the Fermi level, and states are counted down to −12 eV, or −17 for In 5s and Bi 6s. A shell may have gaps between its marks, so its centre is a mean and needn't be a level. Weight in a distant band can pull a mark far out, and the centre too.", "Densities of states are of both spins, and are converged to about 5%, except beside narrow peaks and in dips. Those at the Fermi level are averaged over about 0.1 eV, so beside a steep edge they take in its tail.", "The rest of the states lies in shells that aren't named, such as most elements' outer s, or in no orbital, as between the atoms. Most metals' empty p shells aren't projected on, so their neighbours' counts and shares take in part of that weight.", "The empty d shell of Sr is projected on for the shares, and not for the counts.", "The d shell of Sr is wide enough to take in part of the neighbours' states, so its weight at the Fermi level can be too high.", "These states are calculated without spin–orbit coupling, which would split Bi 6p and In 5p."], "values": {"filled_shells": {"In 5s": {"electrons_per_atom": 1.4, "centre_eV": -5.08, "lower_mark_eV": -8.1, "upper_mark_eV": -0.7}, "In 5p": {"electrons_per_atom": 1.5, "centre_eV": -2.86, "lower_mark_eV": -6.5, "upper_mark_eV": -1.4}, "Bi 6s": {"electrons_per_atom": 1.8, "centre_eV": -10.58, "lower_mark_eV": -10.7, "upper_mark_eV": -9.4}, "Bi 6p": {"electrons_per_atom": 4.4, "centre_eV": -1.93, "lower_mark_eV": -3.4, "upper_mark_eV": -0.9}, "N 2p": {"electrons_per_atom": 4.4, "centre_eV": -2.48, "lower_mark_eV": -5.0, "upper_mark_eV": -1.3}}, "states_at_the_fermi_level_per_eV_per_atom": 0.15, "mean_states_per_eV_per_atom_in_ranges_from_the_fermi_level": {"−1.5 to 0 eV": 0.38, "−0.3 to 0 eV": 0.16, "0 to 0.3 eV": 0.16, "0 to 1.5 eV": 0.28}, "shares_at_the_fermi_level_percent": {"In 5s": 20, "N 2p": 19, "In 5p": 18, "Bi 6p": 16, "Sr 4d": 16, "Bi 6s": 2, "the rest": 9}, "states_at_the_fermi_level_per_eV_per_atom_of_its_element": {"Sr 4d": 0.057, "In 5s": 0.15, "In 5p": 0.13, "Bi 6s": 0.014, "Bi 6p": 0.12, "N 2p": 0.14}}, "structure": {"cell": {"a": 5.272, "c": 4.648}, "sites": [["Sr", "2e", 0, 0.5, 0.5], ["In", "1a", 0, 0, 0], ["Bi", "1c", 0.5, 0.5, 0], ["N", "1b", 0, 0, 0.5]], "relaxed_in": "r²SCAN+rVV10", "starting_structure": "a calculated one from the Alexandria database"}, "ground_state": {"method": "r²SCAN+rVV10", "program": "our DFT code", "energy_above_hull_meV_per_atom": 91, "magnetic_order": "none"}, "notes_on_the_results": {"notes": ["Within 1.5 eV of the Fermi level the density of states, per eV and atom and averaged over about 0.1 eV, is highest (1.09) at −1.45 eV. Within 1.5 eV of the Fermi level it is lowest (0.14) at −0.05 eV."]}, "run_times": {"this_property": ["Our DFT code, r²SCAN+rVV10 single point with density of states, 2 runs (5 atoms, 392 k-points, 2,366-point k-mesh for the density of states): 47 s each on 4 vCPUs (Intel Xeon).", "Of these, the runs added for the analysis of the shells (methods run: r²SCAN+rVV10) used 3.1 vCPU-minutes.", "Of these, the runs added for the analysis of the Fermi level (methods run: r²SCAN+rVV10) used 3.1 vCPU-minutes.", "A calculation may also rest on runs that weren't added for it."]}}